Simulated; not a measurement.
{"formula": "Mg3CdTe4", "space_group": "P-4m2", "property": "point defect", "of": {"defect": "F on Te's site", "site": ["Te", "2g", 0, 0.5, 0.6285]}, "method": {"name": "r²SCAN+rVV10 supercell at one k-point, searched from several starting structures in PBEsol, corrected for its size, and set against HSE06's band edges", "program": "VASP 6.6.1, with our DFT code for the band edges and the permittivity, and pydefect 0.10.1 for the correction", "known_error": "Twenty donors' levels were 0.15 eV from measured ones on average, but the seven deeper than 0.1 eV were 0.4 off and the worst 1.4; formation energies were 0.5 eV off for Schottky and Frenkel pairs, nearly all in halides, and a like calculation of neutral oxygen vacancies was 0.8 eV off."}, "notes": ["F₂ is taken as no richer than at 1000 K and 1 bar, and all else is at 0 K.", "The remaining notes are on the crystal's structure and ground state.", "The gap in r²SCAN+rVV10 is typically 20 to 30% too narrow, by our tests.", "With spin–orbit coupling a gap in r²SCAN+rVV10 is usually too narrow, so it needn't be nearer the real one than the gap without."], "caution": "Some of these results are doubtful; see the notes after them.", "structure": {"cell": {"a": 4.571, "c": 12.894}, "sites": [["Mg", "1a", 0, 0, 0], ["Mg", "2f", 0.5, 0.5, 0.2484], ["Cd", "1d", 0, 0, 0.5], ["Te", "2g", 0, 0.5, 0.1243], ["Te", "2g", 0, 0.5, 0.6285]], "relaxed_in": "r²SCAN+rVV10", "starting_structure": "a calculated one, made by putting other elements into a structure from the Materials Project or the Crystallography Open Database and relaxing it with the learned potential PET-OMat"}, "values": {"host_band_gap_eV": 2.77, "stable_charges": [1, -1], "transition_levels": [{"charges": "+1/-1", "above_valence_band_eV": 1.66, "below_conduction_band_eV": 1.11}], "formation_energy_with_fermi_level_at_valence_band_top_eV": {"+1": 0.21, "-1": 3.52}, "formation_energy_with_fermi_level_in_mid_gap_eV": 1.59, "growth_for_these_energies": {"favours_the_defect": "most", "chemical_potentials_from_elements_at_0_K_eV": {"F": -5.3, "Te": -1.03}, "in_equilibrium_with": ["elemental Cd", "solid MgTe from the Materials Project", "solid MgF₂ from the Materials Project"]}}, "ground_state": {"method": "r²SCAN+rVV10", "program": "our DFT code", "energy_above_hull_meV_per_atom": 2, "magnetic_order": "none"}, "notes_on_the_results": {"notes": ["Charges from +1 to −1 were calculated, in a supercell of 48 atoms whose images lie 10.2 Å apart. There, at one mean-value k-point, away from Γ, VASP relaxed nine defect structures with PBEsol, and then, with r²SCAN+rVV10, the best at each charge that the defect held. A relaxation stops, often at its first step in the second functional, once it is predicted to gain under 4 meV more in the first or 8 meV in the second, and that gain is counted. One that runs out of steps may have up to 50 meV left. The size correction (after Kumagai and Oba) uses a static permittivity of 7.8 to 7.9 by axis. Of two sites it is on the one that is lowest at a charge of +1, by 1.20 eV in PBEsol. Its other charges were started only there, and on another site its levels may differ.", "Aligned by the mean electrostatic potential, HSE06's valence-band top lies 0.27 eV below r²SCAN+rVV10's, and its conduction-band bottom 0.06 eV above r²SCAN+rVV10's, whose gap is 2.45 eV with the supercell's settings. These values leave out spin–orbit coupling, which narrows the ground state's gap by 0.25 eV. Unless it is said below, a deep level stays put while those edges move, so its depth changes by that edge's shift.", "The level (+1/−1) takes more than one electron at once (negative U), and there the charge 0 lies 0.10 eV higher with its electron self-trapped (and its self-interaction taken out).", "At a charge of +1, it has 2 Mg at 1.91 Å, where Te had 2 Mg at 2.78 Å and 2 Cd at 2.82 Å (of which 2 Cd are now 4.24 to 4.31 Å away), and lies 1.1 Å off the site, and 2 Cd atoms have moved 0.7 Å away from the defect's site. At a charge of −1, it has 2 Mg at 1.90 Å, where Te had 2 Mg at 2.78 Å and 2 Cd at 2.82 Å (of which 2 Cd are now 3.43 Å away), and lies 1.5 Å off the site, and 2 Cd atoms have moved 0.8 to 0.9 Å towards the defect's site.", "These energies put the crystal 2 meV per atom above its competing phases of other formulas, which is within the functional's error, so it is taken as level with them, which narrows the chemical potentials' range or fixes them.", "The following capture's numbers are only for information, and aren't settled, since one of its two states is never stable. At a charge of 0 the defect can capture a hole from the valence-band top, which frees 1.76 eV. The atoms then move, by 12.7 amu^½ Å in mass-weighted distance, and give 0.95 eV to phonons, so the emission peaks at 0.81 eV. Of that relaxation, 0.09 eV is the correction for the cell's size, mostly for the ions' polarisation beyond it. The motion and its forces are only those within the cell. By the forces that set off that motion, the phonons' mean energy is 14 meV, and so the Huang–Rhys factor is 68. That makes the band 0.27 eV wide at half its height in the cold, and 0.53 eV at 300 K. The two states' parabolas cross 0.17 eV up, which is the classical barrier to capture without light. Any error in HSE06's gap passes into these energies. This capture is at the level (+1/0), 1.76 eV above the valence-band top and 1.01 eV below the conduction-band bottom. That isn't among the levels above, since the state at a charge of 0 misses being stable by 0.10 eV where it comes nearest. In that state the electron traps itself. 41% of its orbital is on one Cd, with 32% in all on three Te nearby. The Cd's 3 bonds to Te, of 2.74 Å, lengthen by between 0.16 and 0.20 Å. The Cd moves 1.08 Å relative to those neighbours.", "With the Fermi level at the valence-band top, the formation energy is 1.96 eV at a charge of 0. By these runs that charge is never stable.", "Only the nearest neighbours are listed, so longer bonds may be left out. HSE06 often makes so wide a gap too narrow, by a few tenths of an eV or, in the widest, by over 2 eV, so levels may lie further from one edge or both than is given, and one just inside the true gap may be missed. The edges' error also passes into the formation energies of charged states, and of those with a shallow or localised carrier."]}, "run_times": {"this_property": ["Our DFT code, r²SCAN single point, 2 runs (8 atoms): 7 s (32 k-points) and 13 s (128 k-points) on 4 vCPUs (Intel Xeon).", "Our DFT code, r²SCAN single point with band energies, 3 runs (8 atoms): from 9 s (32 k-points, bands at 3 k-points) to 15 s (147 k-points, bands at 4 k-points) on 4 vCPUs, summing to 38 s.", "Our DFT code, HSE06 single point with band energies (8 atoms, 36 k-points, bands at 2 k-points): 54 s on 16 vCPUs (AMD EPYC).", "Our DFT code, r²SCAN DFPT Γ-point phonons, permittivity and Born charges with their ground state (8 atoms, 72 k-points, further k-points of its own for the field's response): 49 s on 16 vCPUs (AMD EPYC).", "pydefect, finite-size charge corrections, 12 runs: 2 to 3 s each on 4 vCPUs (AMD EPYC), summing to 27 s.", "Its runs, timed or not, include those on the perfect crystal, and any on an element, but not those behind its hull of competing phases."]}}